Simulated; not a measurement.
{"formula": "SrPtSn2", "space_group": "Cmcm", "property": "optical response and colour of a metal", "method": {"name": "r²SCAN", "program": "dft", "known_error": "In our tests on 21 metals, its reflectance near 633 nm missed the measured one by 4 percentage points in the median, but by 19 to 28 in copper, TiN and AuAl₂, and in an earlier test by 38 in VN."}, "notes": ["The spectrum is that of independent particles, without local fields or spin–orbit coupling. The free electrons' damping isn't calculated, but taken as 0.1 eV. The transitions between bands are smeared by 0.1 eV, and their lifetimes, which would smooth peaks and dips, are left out.", "A reflectance is a flat surface's at normal incidence, and the colour is that of its mirror reflection in daylight. They and ε are means over polarisations. The film is free-standing and has that mean ε, and the sunlight is AM1.5G. The sphere is far smaller than the wavelength, and a value for a range is a mean over photon energy. The dip is the lowest clear local minimum from 390 to 750 nm, and its place is only rough.", "The lowest plasmon is taken as the first energy at which ε₁ rises through zero with an ε₂ under 2, or under 5 if that zero is sharp. The strongest peak of energy loss can lie far higher. Over 8 eV ε₁ often grazes zero, so the plasmon can be many eV wide, and another zero could have counted. Its energy hasn't been tested against measurement."], "values": {"unscreened_plasma_energy_of_free_electrons_eV": 4.4, "least_unscreened_plasma_energy_over_polarisations_eV": 3.43, "polarisation_of_plasmon_and_onset": "along c", "lowest_plasmon_eV": 12.1, "interband_onset_eV": null, "reflectance_percent": {"450 nm": 47, "550 nm": 46, "633 nm": 42, "650 nm": 43}, "permittivity_at_633_nm": {"ε1": 1.8, "ε2": 12}, "dip_in_reflectance": {"wavelength_nm": 620, "reflectance_percent": 42}, "interband_ε2": {"0.5 eV": 42, "0.75 eV": 28, "1 eV": 25, "1.25 eV": 16, "1.5 eV": 12, "2 eV": 12, "3 eV": 10, "5 eV": 6.0}, "colour_CIELAB": {"L*": 73, "a*": -2, "b*": -2, "C*": 3}, "sunlight_absorbed_by_an_opaque_piece_percent": 46, "daylight_through_a_10_nm_film_percent": 32, "width_of_hyperbolic_range_eV": 0.0, "absorption_of_a_small_sphere_in_water_um2_per_um3": {"400 to 700 nm": 19, "700 to 1350 nm": 9.5}, "mean_interband_ε2_from_800_to_2500_nm": 23}, "structure": {"cell": {"a": 4.701, "b": 19.365, "c": 4.62}, "sites": [["Sr", "4c", 0, 0.1105, 0.25], ["Pt", "4c", 0, 0.3208, 0.25], ["Sn", "4c", 0, 0.4567, 0.25], ["Sn", "4c", 0, 0.7502, 0.25]], "relaxed_in": "r²SCAN", "starting_structure": "a calculated one from the Open Quantum Materials Database"}, "ground_state": {"method": "r²SCAN", "program": "dft", "energy_above_hull_meV_per_atom": 0, "magnetic_order": "none"}, "notes_on_the_results": {"notes": ["The free electrons' plasma energy is 4.40 eV (4.6 along a, 3.4 along b and 5.1 along c). The plasmon is given for light polarised along c, where the crystal conducts best. That polarisation's ε₁ first rises through zero at 1.86 eV, but with an ε₂ of 11 that is too damped to count as a plasmon. The lowest zero that is sharp, or has little loss, is the plasmon at 12.10 eV.", "Up to 8 eV, the mean ε₂ of the transitions between bands has a local peak of 14 at 2.5 eV. For light polarised along c, the ε₂ of the transitions between bands is already over 1 at 0.3 eV, the lowest energy that is looked at, so no onset is given. A clear window, in which it stays under 1 just above the plasmon, is looked for only where the plasmon lies under 5 eV.", "At 633 nm, by axis, ε is 2.6 + 9.4i along a, 0.30 + 16i along b and 2.5 + 11i along c. Depending on the polarisation, it reflects 37% along a, 50% along b and 40% along c, a contrast of 13 points.", "The absorption of a small sphere of it in water has no strong, clear peak between 0.5 and 5 eV, but rises to 70 μm² per μm³ by 5 eV. The sphere's plasmon needs ε₁ near −3.5 and a small ε₂.", "From 2.37 eV to 5.89 eV, ε₁ is negative for one polarisation and positive for another, and that is the widest of several such stretches. But to count as hyperbolic it has to be larger in size than ε₂ in both, and no such range is 0.05 eV wide. Within that stretch it comes nearest at 3.08 eV, where ε is 2.8 + 8.0i along a, 0.03 + 11i along b and −4.0 + 11i along c."]}, "run_times": {"this_property": ["r²SCAN single point with independent-particle optics (8 atoms, 270 k-points, 135-point k-mesh for the optics, 137 bands, k·p interpolation between the k-points): 89 s on 4 vCPUs (AMD EPYC)."]}}